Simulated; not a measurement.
{"formula": "Ba3Sb2S7", "space_group": "C2/c", "property": "point defect", "of": {"defect": "S vacancy", "site": ["S", "8f", 0.0542, 0.2539, 0.1804]}, "method": {"name": "HSE06 supercell at one k-point, with the atoms held where r²SCAN+rVV10 left them after a search in PBEsol, and corrected for its size", "program": "VASP 6.6.1, with our DFT code for the band gap and the permittivities, and pydefect 0.10.1 for the correction", "known_error": "Seven anion vacancies' levels were 0.5 eV from measured ones on average."}, "notes": ["VASP then ran HSE06 on four of the defect's structures and on the perfect cell, with the atoms held. Those are the states that were stable in r²SCAN or might become so, and the hybrid hasn't tested any other charge. The valence-band top is the perfect cell's highest level, moved by r²SCAN's step from its k-point to the true top, and the gap of 2.8 eV is HSE06's by our DFT code. These values leave out spin–orbit coupling, which hardly changes the ground state's gap.", "The remaining notes are on the crystal's structure and ground state.", "The gap in r²SCAN+rVV10 is typically 20 to 30% too narrow, by our tests."], "caution": "Some of these results are doubtful; see the notes after them.", "structure": {"cell": {"a": 18.337, "b": 12.249, "c": 13.159, "beta": 110.14}, "sites": [["Ba", "8f", 0.0982, 0.0038, 0.1727], ["Ba", "8f", 0.1061, 0.4988, 0.1766], ["Ba", "8f", 0.131, 0.2551, 0.4428], ["Sb", "8f", 0.0836, 0.2769, 0.9079], ["Sb", "8f", 0.2304, 0.0283, 0.9897], ["S", "8f", 0.0523, 0.251, 0.6278], ["S", "8f", 0.0542, 0.2539, 0.1804], ["S", "8f", 0.0791, 0.4796, 0.9122], ["S", "8f", 0.0856, 0.0083, 0.9153], ["S", "8f", 0.1418, 0.2517, 0.1137], ["S", "8f", 0.2458, 0.1013, 0.6349], ["S", "8f", 0.2476, 0.1033, 0.362]], "relaxed_in": "r²SCAN+rVV10", "starting_structure": "a calculated one from the Materials Project"}, "values": {"host_band_gap_eV": 2.78, "stable_charges": null, "transition_levels": [{"charges": "+2/0", "above_valence_band_eV": null, "below_conduction_band_eV": null}, {"charges": "0/-2", "above_valence_band_eV": null, "below_conduction_band_eV": null}]}, "ground_state": {"method": "r²SCAN+rVV10", "program": "our DFT code", "energy_above_hull_meV_per_atom": 0, "magnetic_order": "none"}, "notes_on_the_results": {"notes": ["Charges from +2 to −2 were calculated, in a supercell of 48 atoms whose images lie 11.0 Å apart. There, at one mean-value k-point, away from Γ, VASP relaxed eleven defect structures with PBEsol, and then, with r²SCAN+rVV10, the best at each charge that the defect held. A relaxation stops, often at its first step in the second functional, once it is predicted to gain under 4 meV more in the first or 8 meV in the second, and that gain is counted. One that runs out of steps may have up to 50 meV left. The size correction (after Kumagai and Oba) uses a static permittivity of 10.5 to 12.3 by axis. Of three sites it is on the one that is lowest at a charge of 0, by 1.48 and 1.54 eV in PBEsol. Its other charges were started only there, and on another site its levels may differ. Of the seven sites that S has, only three were calculated.", "The study in r²SCAN has these doubts. At a charge of +2, but for the move of the valence-band top to HSE06's, holes are bound hardly more deeply than in the perfect crystal, if at all, and may lie on the host. So that charge isn't counted. A separate search, for the crystal's doping limits, found this defect lower, with a formation energy at the valence-band top of 6.92 eV at a charge of −4, though perhaps on another site. So a stable charge or a level may be missing or wrong here. Whether a charge more positive than 0 is stable isn't known, since that turns on an energy that this method can't give. The hybrid ran only on its structures, so a level beside a charge of +2 isn't settled here either.", "As the Fermi level rises through the gap, the defect's charge seems to go from +2 to 0, then −2. (+2/0) isn't settled, and came out 0.61 eV above the valence-band top and 2.17 eV below the conduction-band bottom. It takes more than one electron at once (negative U), and there the charge +1 lies 0.27 eV higher. (0/−2) isn't settled: at a charge of −1, its hole might trap itself in so polar a crystal, and no distortion that would trap it was calculated. Whatever that state's energy, the charges 0 and −2 cross 1.54 eV above the valence-band top and 1.24 eV below the conduction-band bottom. The charge of 0 may not be stable at all, since the state at a charge of −1 may lie lower.", "Counting from the valence-band top, the study from r²SCAN+rVV10's energies, in the same gap, has (+2/0) at 0.46 eV; (0/−2) unsettled at 1.41 eV. Not all of that study's levels are settled.", "At a charge of 0, one S atom nearby moves 1.5 Å, to lie between two empty sites, and then has 1 Sb at 2.49 Å. At a charge of −2, one S atom nearby moves 1.5 Å, to lie between two empty sites, and then has 1 Sb at 2.51 Å, and two S have formed a bond of 2.12 Å. At a charge of +2, one S atom nearby moves 1.7 Å, into the empty site (so that the vacancy is then on that atom's site), and then has 1 Sb at 2.37 Å.", "At a charge of +2 the vacancy has moved from the site that is named to a neighbouring one, which may be of another kind. Only the nearest neighbours are listed, so longer bonds may be left out.", "HSE06 often makes so wide a gap too narrow, by a few tenths of an eV or, in the widest, by over 2 eV, so levels may lie further from one edge or both than is given, and one just inside the true gap may be missed."]}, "run_times": {"this_property": ["Our DFT code, r²SCAN single point, 2 runs (48 atoms): 11 s (9 k-points) and 28 s (30 k-points) on 16 vCPUs (AMD EPYC).", "Our DFT code, r²SCAN single point with band energies, 3 runs (48 atoms, 9 k-points): from 45 s (bands at 37 k-points) to 59 s (bands at 34 k-points) on 16 vCPUs (AMD EPYC), summing to 2.5 min.", "Our DFT code, HSE06 single point with band energies (48 atoms, 4 k-points, bands at 3 k-points): 7.3 min on 32 vCPUs (AMD EPYC).", "Our DFT code, r²SCAN single point with band energies (48 atoms, 18 k-points, bands at 4 k-points): 16 s on 16 vCPUs (AMD EPYC).", "Our DFT code, r²SCAN DFPT Γ-point phonons, permittivity and Born charges with their ground state (48 atoms, 16 k-points, further k-points of its own for the field's response): 5.2 min on 16 vCPUs (AMD EPYC).", "pydefect, finite-size charge corrections, 15 runs: 2 to 3 s each on 4 vCPUs, summing to 38 s.", "Its runs, timed or not, include those on the perfect crystal, and the semilocal search for the defect's structures."]}}